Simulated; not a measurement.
{"formula": "InCrO3", "space_group": "Pnma", "property": "band gap and magnetic moments under pressure", "method": {"name": "r²SCAN+U (U = 1 eV on Cr), from cells of slightly less and more volume with the shape and atoms relaxed, at 0 K", "program": "dft", "known_error": "In our tests of r²SCAN on nine mostly stiff crystals without moments, the gap's dE/d ln V was on average 1.0 eV from the measured one and its dE/dP 7 meV per GPa, though a soft crystal's error per GPa can be many times that, and those tests say nothing of a magnet's slopes."}, "notes": ["The remaining notes are on the crystal's structure and ground state.", "In our tests on oxides, the gap in r²SCAN with a U missed measured ones by 0.5 eV on average, and was about as often too wide as too narrow.", "r²SCAN+U can choose the wrong magnetic order, or give one to a crystal that really has none."], "structure": {"cell": {"a": 5.37, "b": 7.573, "c": 5.172}, "sites": [["In", "4c", 0.0612, 0.25, 0.4794], ["Cr", "4a", 0, 0, 0], ["O", "4c", 0.4415, 0.25, 0.6255], ["O", "8d", 0.1955, 0.5666, 0.6919]], "relaxed_in": "r²SCAN+U (U = 1 eV on Cr)", "starting_structure": "a calculated one from the Materials Project"}, "values": {"gap_slope_with_pressure_meV_per_GPa": 16.0, "gap_slope_with_log_volume_eV": -3.35, "least_direct_gap_slope_with_log_volume_eV": -1.52, "log_moment_slope_with_log_volume": 0.21, "hydrostatic_bulk_modulus_GPa": 210}, "ground_state": {"method": "r²SCAN+U", "program": "dft", "energy_above_hull_meV_per_atom": 39, "band_gap_eV": 1.99, "magnetic_order": "antiferromagnetic"}, "notes_on_the_results": {"notes": ["With 2% less and more volume (steps of 0.02 in ln V), and the shape and atoms relaxed, in the same magnetic order, the pressure changes by +4.39 and −4.00 GPa, which is a bulk modulus of 210 GPa. Each 1% of volume changes a by 0.24%, b by 0.46% and c by 0.30%.", "The r²SCAN+U gap changes by +69 meV when squeezed and by −65 meV when stretched, so dE/d ln V is −3.35 eV and dE/dP is 16.0 meV per GPa.", "The least direct gap changes by +32 meV when squeezed and by −29 meV when stretched, so its dE/d ln V is −1.52 eV and its dE/dP is 7.2 meV per GPa.", "The integral of the spin density's size, which is 0.61 μB per atom, changes by −0.42% when squeezed and by +0.44% when stretched, so d ln m/d ln V is 0.21."]}, "run_times": {"this_property": ["r²SCAN+U relaxation in a fixed cell, 6 runs (20 atoms, 200 k-points, spin-polarised): from 23 s (1 step) to 96 s (4 steps) on 16 vCPUs, summing to 4.4 min.", "r²SCAN+U single point with band energies, 3 runs (20 atoms, 200 k-points, spin-polarised): from 21 s to 25 s (both of those: bands at 57 k-points) on 16 vCPUs (AMD EPYC), summing to 69 s.", "Together these used 89 vCPU-minutes."]}}